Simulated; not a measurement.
{"formula": "Sn2(PO4)2(SO4)", "space_group": "Cc", "property": "refractive index and optical absorption", "method": {"name": "r²SCAN by independent particles, moved to HSE06's gap, without excitons, local fields, phonons or spin–orbit coupling", "program": "dft", "known_error": "In our tests on 54 crystals with direct gaps over 1.2 eV, it missed the refractive index measured below the gap by 3% on average, while Abbe numbers were about a quarter too high, and absorption near the edge was often only half the measured."}, "notes": ["The remaining notes are on the crystal's structure and ground state.", "The gap in r²SCAN is typically 20 to 30% too narrow, by our tests."], "caution": "The crystal's structure or ground state is in some doubt; see the notes after the results.", "structure": {"cell": {"a": 14.86, "b": 8.634, "c": 8.947, "beta": 124.51}, "sites": [["Sn", "4a", 0, 0.241, 0], ["Sn", "4a", 0.2233, 0.2502, 0.6277], ["P", "4a", 0.1124, 0.0288, 0.814], ["P", "4a", 0.2564, 0.4072, 0.3255], ["S", "4a", 0.4624, 0.0892, 0.7977], ["O", "4a", 0.0638, 0.1364, 0.8843], ["O", "4a", 0.0187, 0.073, 0.1674], ["O", "4a", 0.0682, 0.347, 0.4408], ["O", "4a", 0.145, 0.344, 0.1747], ["O", "4a", 0.2026, 0.073, 0.4658], ["O", "4a", 0.1619, 0.1215, 0.7336], ["O", "4a", 0.279, 0.3818, 0.5137], ["O", "4a", 0.2587, 0.4166, 0.8063], ["O", "4a", 0.3455, 0.3271, 0.3159], ["O", "4a", 0.3793, 0.1628, 0.8155], ["O", "4a", 0.4602, 0.0797, 0.3162], ["O", "4a", 0.4387, 0.1157, 0.6158]], "relaxed_in": "r²SCAN", "starting_structure": "a calculated one from the Materials Project"}, "values": {"refractive_index_at_long_wavelengths": 1.6, "electronic_permittivity": 2.56, "refractive_index_at_589_nm": 1.61, "refractive_index_at_589_nm_by_polarisation": {"nearly perpendicular to the bc plane": 1.61, "along b": 1.62, "at 9° from c": 1.62}, "birefringence_at_long_wavelengths": 0.01, "birefringence_at_589_nm": 0.01, "abbe_number": 64, "onset_of_direct_absorption_at_1_per_μm_eV": 6.08, "onset_above_band_gap_eV": 0.79, "onset_of_direct_absorption_at_10_per_μm_eV": 6.64, "direct_absorption_at_589_nm_per_μm": 0, "efficiency_of_an_ideal_solar_cell_0.5_μm_thick_by_direct_absorption_percent": 0.0}, "ground_state": {"method": "r²SCAN", "program": "dft", "energy_above_hull_meV_per_atom": 0, "magnetic_order": "none"}, "notes_on_the_results": {"notes": ["Every transition is moved up by 1.19 eV, which makes the least direct gap 5.29 eV, as in HSE06. That is also its band gap.", "The transition across r²SCAN's least direct gap, at Γ, is forbidden or nearly so: its Kane energy 2|p|²/m is under 0.01 eV. The first transition at that point whose mean Kane energy is 1 eV or more lies 1.82 eV higher.", "Direct absorption that is under 1 per μm, but can still matter in a thick piece, begins at the least direct gap of 5.29 eV.", "The polarisations' onsets lie close together: their spread, from where one reaches 1 per μm to where all do, is 0.05 eV.", "Up to 12 eV, the mean ε₂, smoothed, has a peak of 1.1 at 7.8 eV.", "The onsets share the error of HSE06's gap. In our tests on crystals other than halides to which it gave 4 to 6 eV, HSE06 missed 14 measured band gaps by 0.4 eV on average, nearly always too narrow, and 28 edges of absorption by as much, either way.", "The remaining notes are on the crystal's structure and ground state.", "The crystal's relaxation moved far from the starting structure."]}, "run_times": {"this_property": ["HSE06 single point with band energies (34 atoms, 16 k-points, bands at 3 k-points): 68 s on 16 vCPUs (AMD EPYC).", "r²SCAN single point with independent-particle optics, 2 runs (34 atoms, 48 k-points): 24 s (1 k-point for the optics, 59 empty bands) and 6.0 min (102 empty bands) on 16 vCPUs (AMD EPYC).", "Together these used 2.0 vCPU-hours."]}}